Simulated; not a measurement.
{"step": "cyclo[C(CH2CH3)(SiCl3)CHCHCHCH]* → cyclo[C(CH2CH3)(SiCl2)CHCHCHCH]* + Cl*", "face": "IrSi(011)", "about": "Part of a network of reactions for the thermal atomic layer deposition of IrSi on itself. The slab was cut from the crystal at rev-vdW-DF2's lattice (a = 5.556, b = 3.295, c = 6.265 Å), and is 7.4 Å thick, with its lowest 50% of atoms held and Si outermost. In rev-vdW-DF2 it had the lowest surface energy, by only 1 to 3%, of 38 endings of 9 low-index faces that aren't polar, each in its smallest cell, at chemical potentials midway between those of the film's equilibria with its two neighbouring solids. In rev-vdW-DF2's tests of this slab with Cl, CO and an adatom, a finer k-mesh than the energies' moved an energy of adsorption by up to 0.03 eV (1.6%), and more held layers by 0.07 eV (4.1%), where the percentages are of those energies' mean size.", "method": "Plane-wave PAW DFT in our DFT code. rev-vdW-DF2 made the structures and vibrations, from starts that learned potentials proposed, and r²SCAN+rVV10, optB88-vdW and RPBE are single points on those structures. optB88-vdW is close kin to rev-vdW-DF2, so their agreement shows little, and RPBE has no dispersion, so it binds large fragments too weakly. A star marks what is adsorbed. Each fragment is alone in its cell on a clean face, where a film that grows is crowded and rough. Energies are electronic, with no zero-point energy unless they say so. The slab is Ir48Si48, with its lowest 48 atoms held, in a cell of 1.57 nm² by 27.5 Å, with a dipole correction. Its k-mesh is 2×2 shifted for structures and 2×2 shifted for energies, which are extrapolated from a Gaussian smearing of 0.2 eV. Each energy had a search for lower electronic states. rev-vdW-DF2's also tested for a magnet, and the other methods have spin only where it found one. Wavenumbers are with the slab held still, so by the reduced mass the stretch of a bond to one of its atoms is too low, by up to about half where that atom is much the lighter. Reactants and products are each at their lowest found, and apart, from runs that aren't among those timed here. For a metal complex that any cycle doses, a whole silane, H2, O2, O3 and N2O, that is only among the forms in which it lands from the gas. Free molecules and solids were relaxed in rev-vdW-DF2 too, in cells and meshes of their own, and each method has one cutoff for them and the slab. Atoms count as bonded within 1.22 times the sum of their covalent radii plus 0.1 Å, and hollows of different stacking aren't told apart.", "search": "The learned potential PET-MAD began 18 scans and 40 guesses with the bonds half made, and refined the lowest, which it also tried at 24 other places. Another learned potential climbed from 32 copies of the lowest tops. DFT tried 2 of the lowest paths, and a lower one may exist. Moves between sites and conformers are taken to be faster than the step. One calculator jumped between all these structures, which is the likely cause of any warning on its trajectory's energy.", "known_errors": ["Against 15 barriers of small molecules on Ru, Rh, Ir and NiAl, derived from measurements (three are those of functionals that match molecular beams, one of them RPBE), the mean absolute error was 0.41 eV (46% of the mean size) in rev-vdW-DF2, 0.50 (55%) in r²SCAN+rVV10, 0.35 (39%) in optB88-vdW and 0.16 (18%) in RPBE. On average rev-vdW-DF2 put the 7 from the gas 0.56 eV (77%) too low, the 5 splittings on the surface 0.29 eV (31%) too low and the 3 recombinations 0.28 eV (22%) too high. In rev-vdW-DF2, 29 differences between them of over 0.2 eV (0.87 on average) were 58% off, and 86% had the right sign. So rev-vdW-DF2 missed our pass mark (0.2 eV and 25%, with differences under 50% off and 85% right in sign). RPBE met it. Trends between faces are barely tested. No measured case had a halogen, a precursor or a large ligand, or was on Mo or a silicide.", "A random 162 steps were searched again on PET-MAD alone, about three times as hard and from another seed. In rev-vdW-DF2 its top was over 0.1 eV lower (about 14% of a typical barrier) in 24, and that much higher in 11. Only 10 of the lower ones were converged saddles that lead to the products, and those were at most 0.5 eV lower.", "As a test of the program alone, VASP made r²SCAN+rVV10 single points on the same structures for 1099 steps of smaller fragments without spin. Its barriers differed from our DFT code's by a mean 0.004 eV (0.6% of their mean size), and by at most 0.03."], "outcome": "The top is a saddle that was converged on DFT's forces, with a negative curvature along its mode. DFT relaxations from its two sides gave the structures before and after it. Those could stop at 0.05 eV/Å, so either may be a shelf and no true minimum.", "top_above_the_reactants_eV": {"rev-vdW-DF2": 2.02, "r²SCAN+rVV10": 2.11, "optB88-vdW": 2.2, "RPBE": 2.37, "range": "0.35 eV, 16% of their mean size (0.18 eV without RPBE)"}, "top_above_the_free_molecule_eV": {"rev-vdW-DF2": 0.17, "r²SCAN+rVV10": -0.11, "optB88-vdW": 0.39, "RPBE": 2.27, "range": "2.38 eV, 324% of their mean size (0.50 eV without RPBE)", "signs": "differ"}, "reaction_energy_eV": {"rev-vdW-DF2": -1.76, "r²SCAN+rVV10": -1.98, "optB88-vdW": -1.61, "RPBE": -1.34, "range": "0.64 eV, 38% of their mean size (0.37 eV without RPBE)", "signs": "agree"}, "rates": {"about": "By transition-state theory, at kT/h over the highest in free energy of the top and the two sides, with no tunnelling, diffusion or count of equivalent paths. Where two fragments meet, a constant is per site, and is to be multiplied by both coverages. The adsorbate's atoms vibrate harmonically on a rigid slab, with imaginary modes and those under 50 cm⁻¹ raised to that, which understates the entropy of what is loosely bound.", "°C": [200, 300, 400], "forward": {"rev-vdW-DF2_zero_point_change_to_the_top_eV": -0.06, "rev-vdW-DF2_prefactor_over_the_top_at_300_°C_per_s": "8.4e+12", "log10_rate_constant_per_s": {"rev-vdW-DF2": [-8.1, -4.4, -1.8], "r²SCAN+rVV10": [-9.0, -5.1, -2.4], "optB88-vdW": [-10.0, -6.0, -3.1], "RPBE": [-11.8, -7.4, -4.3], "range": [3.7, 3.0, 2.5], "range_without_RPBE": [1.9, 1.6, 1.3]}}, "backward": {"rev-vdW-DF2_zero_point_change_to_the_top_eV": -0.06, "rev-vdW-DF2_prefactor_over_the_top_at_300_°C_per_s": "9.2e+12", "log10_rate_constant_per_s": {"rev-vdW-DF2": [-26.7, -19.8, -14.9], "r²SCAN+rVV10": [-29.9, -22.4, -17.1], "optB88-vdW": [-27.0, -20.0, -15.1], "RPBE": [-25.9, -19.1, -14.3], "range": [4.0, 3.3, 2.8], "range_without_RPBE": [3.2, 2.6, 2.2]}}, "from_the_gas": {"about": "Of an ideal gas that is trapped at every collision, and then either leaves or takes this step, on 15 sites a nm².", "collisions_per_site_and_s_at_10_Pa": [5400.0, 4900.0, 4500.0], "log10_chance_per_collision": {"rev-vdW-DF2": [-8.7, -8.3, -8.1], "r²SCAN+rVV10": [-5.7, -5.9, -6.0], "optB88-vdW": [-11.1, -10.3, -9.8], "RPBE": [-31.1, -26.8, -23.8], "range": [25.4, 20.9, 17.8], "range_without_RPBE": [5.4, 4.4, 3.8]}}}, "in_rev-vdW-DF2": {"apart": {"cyclo[C(CH2CH3)(SiCl3)CHCHCHCH]*": "C to 1 Si (×2); C to 1 Ir (×2)", "cyclo[C(CH2CH3)(SiCl2)CHCHCHCH]*": "Si to 1 Ir; C to 1 Si (×2); C to 1 Ir (×2)", "Cl*": "Cl to 1 Si"}, "along_the_path": {"before": {"eV_against_the_top_on_the_structures_mesh": -1.39, "parting_Si9–Cl12_Å": 2.06, "bonded": "C to 1 Ir (×2); C to 1 Si (×2)"}, "top": {"eV_against_the_top_on_the_structures_mesh": 0.0, "parting_Si9–Cl12_Å": 3.01, "bonded": "Cl to 1 Si; C to 1 Ir (×2); C to 1 Si (×2)"}, "after": {"eV_against_the_top_on_the_structures_mesh": -0.5, "parting_Si9–Cl12_Å": 4.76, "bonded": "Cl to 1 Si; C to 1 Ir (×2); C to 1 Si (×2)"}}, "at_the_top": {"bonds_to_the_slab_Å": {"Cl12–Si(s)": [2.24], "C13–Ir(s)": [2.21], "C15–Si(s)": [1.85], "C17–Ir(s)": [2.33], "C19–Si(s)": [1.96]}, "own_bonds_Å": {"C1–C5": 1.53, "C5–C8": 1.54, "C8–Si9": 1.97, "Si9–Cl10": 2.06, "Si9–Cl11": 2.06, "C8–C13": 1.55, "C13–C15": 1.55, "C15–C17": 1.51, "C8–C19": 1.53, "C17–C19": 1.53}, "bader_charge_e": -1.67, "bader_charges_e": {"C1": 0.02, "C5": -0.01, "C8": -0.53, "Si9": 2.16, "Cl10": -0.7, "Cl11": -0.7, "Cl12": -0.68, "C13": -0.14, "C15": -0.64, "C17": -0.1, "C19": -0.54}, "work_function_eV": {"clean": 4.95, "with_it": 4.53}, "d_band_centre_of_the_bonded_atoms_when_clean_eV": -2.11, "largest_move_of_a_slab_atom_Å": 0.23, "wavenumbers_cm-1": "68i 31 48 63 85 96 107 120 134 154 187 192 193 209 219 272 300 354 402 438 496 537 550 579 631 700 742 764 789 833 863 903 907 935 972 980 1021 1045 1052 1085 1108 1158 1179 1199 1210 1256 1296 1361 1414 1436 1441 2868 2918 2936 2978 2992 2999 3018 3025 3041", "structure_Å": "C1 0.00 0.00 2.82; H2 -0.97 -0.10 2.31; H3 0.49 -0.98 2.77; H4 -0.18 0.24 3.87; C5 0.87 1.04 2.11; H6 1.92 0.95 2.44; H7 0.91 0.79 1.03; C8 0.38 2.49 2.23; Si9 1.49 3.00 3.77; Cl10 1.80 1.68 5.33; Cl11 1.71 4.88 4.58; Cl12 4.13 2.75 2.36; C13 0.90 3.62 1.31; H14 1.96 3.88 1.44; C15 -0.07 4.79 1.64; H16 0.15 5.34 2.56; C17 -1.42 4.10 1.61; H18 -2.26 4.60 2.10; C19 -1.13 2.65 1.99; H20 -1.84 2.17 2.67; Si(s) 4.61 2.53 0.18; Ir(s) 0.64 3.28 -0.86; Si(s) 0.01 5.58 -0.04; Ir(s) -2.04 4.24 -0.63; Si(s) -1.32 2.06 0.13"}}, "notes": ["cyclo[C(CH2CH3)(SiCl3)CHCHCHCH]* is taken as it lands from the gas, with no full bond from its Si to the slab. A form with one may be much lower, and may be the one in which it lands on another face."], "run_times": ["a search for a fragment's poses with the learned potential PET-MAD (116 atoms): 1,726 s on 16 vCPUs (Intel Xeon).", "a search for a step's saddles with the learned potential PET-MAD (116 atoms): 2,463 s on 16 vCPUs (AMD EPYC).", "rev-vdW-DF2 search for a saddle and its ends in our DFT code, with the learned potential PET-MAD choosing the steps, 2 runs (116 atoms): 709 to 3,820 s each on 16 vCPUs (AMD EPYC, Intel Xeon).", "rev-vdW-DF2 relaxation of a slab in our DFT code (96 atoms): 55 s on 16 vCPUs (AMD EPYC).", "rev-vdW-DF2 single point on a slab in our DFT code, with a search for lower electronic states, 3 runs (96 to 116 atoms): 26 to 457 s each on 16 vCPUs (AMD EPYC).", "r²SCAN+rVV10 single point on a slab in our DFT code, with a search for lower electronic states, 2 runs (96 to 116 atoms): 161 to 224 s each on 16 vCPUs (AMD EPYC).", "optB88-vdW single point on a slab in our DFT code, with a search for lower electronic states, 2 runs (96 to 116 atoms): 31 to 132 s each on 16 vCPUs (AMD EPYC, Intel Xeon).", "RPBE single point on a slab in our DFT code, with a search for lower electronic states, 2 runs (96 to 116 atoms): 26 to 103 s each on 16 vCPUs (AMD EPYC, Intel Xeon).", "searches for saddles and their ends with a learned potential, and not DFT (116 atoms): 37 s on one shared H100.", "rev-vdW-DF2 force constants of an adsorbate by finite differences in our DFT code, 4 runs (116 atoms): 701 to 3,531 s each on 16 vCPUs (AMD EPYC, Intel Xeon)."]}